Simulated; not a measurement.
{"formula": "FeIr", "space_group": "Pm-3m", "property": "magnetic moments under pressure", "method": {"name": "r²SCAN, from cells of slightly less and more volume with the shape and atoms relaxed, at 0 K", "program": "dft", "known_error": "In our tests of r²SCAN on three strongly magnetic metals, the net moment's fall with pressure was within 12% of the measured one in two of them, but three times too small in YFe₂, and in 29 crystals whose d ln m/d ln V was 1 or more, another meta-GGA found no magnetic order in half, and typically differed by a factor of two in the rest."}, "notes": ["The values leave out spin–orbit coupling.", "The remaining notes are on the crystal's structure and ground state.", "r²SCAN can give a metal moments that are too large, or that the real one lacks, and can choose the wrong order."], "values": {"log_moment_slope_with_log_volume": 0.46, "hydrostatic_bulk_modulus_GPa": 256}, "structure": {"cell": {"a": 2.99}, "sites": [["Fe", "1a", 0, 0, 0], ["Ir", "1b", 0.5, 0.5, 0.5]], "relaxed_in": "r²SCAN", "starting_structure": "a calculated one from the Open Quantum Materials Database"}, "ground_state": {"method": "r²SCAN", "program": "dft", "energy_above_hull_meV_per_atom": 0, "magnetic_order": "antiferromagnetic"}, "notes_on_the_results": {"notes": ["With 2% less and more volume (steps of 0.02 in ln V), and the shape and atoms relaxed, in the same magnetic order, the pressure changes by +5.36 and −4.88 GPa, which is a bulk modulus of 256 GPa.", "The integral of the spin density's size, which is 1.82 μB per atom, changes by −0.95% when squeezed and by +0.90% when stretched, so d ln m/d ln V is 0.46.", "The remaining notes are on the crystal's structure and ground state.", "The crystal's relaxation began in space group Pmma with 4 atoms in the primitive cell, and ended within 0.03 Å of the higher symmetry of space group Pm-3m."]}, "run_times": {"this_property": ["r²SCAN relaxation in a fixed cell, 8 runs (8 atoms, 810 k-points, spin-polarised, 1 step): 13 to 22 s each on 16 vCPUs (AMD EPYC), summing to 2.1 min."]}}